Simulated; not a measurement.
{"formula": "VPd2Au", "space_group": "Pmmm", "property": "magnetocrystalline anisotropy and orbital moments", "method": {"name": "r²SCAN with spin–orbit coupling, in the projected form, by second variation, summed by tetrahedra", "program": "dft", "known_error": "On 20 ferromagnetic metals in our tests, given their measured structures and orders, it had the measured easy direction for 16 and the anisotropy constant within a factor of two for 10, but another order can reverse its sign. r²SCAN has no unique form for spins that can tilt. On 60 random magnets with small cells, in the DFT code but with smearing, older PAW data and coarser k-meshes, the spin–orbit part in its multicollinear form, which we trust less, differed from the projected form's by a median of 21%, and had the other sign for 6. In the projected form, second variation came within 10% of self-consistent runs for 56 of the 58 of those that had both."}, "notes": ["With so heavy an element, second variation can be a third off a self-consistent result.", "The anisotropy is for 0 K, and includes the dipolar energy. We haven't tested the orbital moments against measurements.", "The remaining notes are on the crystal's structure and ground state.", "r²SCAN can give a metal moments that are too large, or that the real one lacks, and can choose the wrong order."], "structure": {"cell": {"a": 2.842, "b": 3.806, "c": 5.662}, "sites": [["V", "1a", 0, 0, 0], ["Pd", "2t", 0.5, 0.5, 0.2362], ["Au", "1c", 0, 0, 0.5]], "relaxed_in": "r²SCAN", "starting_structure": "a calculated one from the Alexandria database"}, "values": {"anisotropy_constant_MJ_per_m3": 0.22, "anisotropy_energy_meV_per_magnetic_atom": 0.084, "easy_axis": "b", "hard_axis": "a", "direction_is_clear_of_the_k_point_error": true, "orbital_moments_μB": {"spins along b": {"V": -0.015, "Au": 0.017}, "spins along c": {"V": 0.01, "Au": 0.016}}}, "ground_state": {"method": "r²SCAN", "program": "dft", "energy_above_hull_meV_per_atom": 0, "magnetic_order": "antiferromagnetic"}, "notes_on_the_results": {"notes": ["In the calculated order, spins are opposed in all of the V–V pairs at 2.84 Å and in all at 3.81 Å. The real crystal's pattern can be another.", "Spin–orbit coupling is added to the collinear state by second variation. In r²SCAN the spin moments within atomic spheres are V ±1.86 μB.", "The easiest direction is b. Spins along c cost 0.084 meV per magnetic atom more, and along a, the hardest, 0.216. The barrier between the first two is K = 0.220 MJ/m³, to within about 0.107 from the k-points and how they are summed.", "In meV per magnetic atom, the energy along c less that along b is made of +0.089 from spin–orbit coupling in second variation with smearing, +0.001 from removing the smearing and −0.006 from the dipolar fields between the atoms (without a sample's shape). Half the change in each element's spin–orbit energy is V +0.122, Pd −0.168, Au +0.121. That splits what two elements cause together equally between them, and would add up to the first part if second order were exact.", "Orbital moments are means over a site's atoms, projected on orthogonalised (Löwdin) atomic orbitals, in second variation, and positive where parallel to the atom's spin.", "The dipolar part is summed over the spin density of the run without spin–orbit coupling. It leaves out each atom's field on itself, taking an atom to be all the points that lie nearest to it.", "In its projected form, r²SCAN sees the spin density only along the direction that is being tested, so a tilt of the spins away from that direction has no exchange field.", "The finest k-mesh has 10,368 points. The directions' energies are summed on it by tetrahedra, which have no smearing but converge more slowly with the k-mesh. The density, the spin and orbital moments and the elements' shares have a Gaussian smearing of 0.1 eV. The PAW data and the cutoff, of 462 eV, are the defaults of the DFT code."]}, "run_times": {"this_property": ["r²SCAN single point (8 atoms, 384 k-points, spin-polarised): 21 s on 4 vCPUs (Intel Xeon).", "NumPy and SciPy, dipolar sum over the spin density: 3 s on 4 vCPUs (Intel Xeon).", "r²SCAN single point with force-theorem magnetic anisotropy, continued from the converged state, 2 runs (8 atoms, 384 k-points, spin-polarised): 3.3 min (3,072-point k-mesh for the non-self-consistent bands) and 8.7 min (10,368-point k-mesh for the non-self-consistent bands) on 4 vCPUs (Intel Xeon).", "Together these used 50 vCPU-minutes."]}}